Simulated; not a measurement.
{"formula": "C15H17AuBrN5", "space_group": "P-1", "property": "effective masses", "method": {"name": "r²SCAN+rVV10 without spin–orbit coupling or phonons, as the bare bands' conductivity masses, averaged over each edge's carriers at 300 K", "program": "The DFT code and BoltzTraP2 26.3.1"}, "notes": ["A carrier's mass is the harmonic mean over directions.", "The distance to the next band is the least at one k-point, among the states within 0.1 eV of the edge.", "Spin–orbit coupling on its heavy atoms can change the masses markedly.", "Values are capped at 50 mₑ. A heavier mass is only rough, and the interpolation's noise can make it far too light.", "Coordinates of k are in the reciprocal axes of the conventional cell.", "The remaining notes are on the crystal's structure and ground state.", "In a crystal of molecules, the gap in r²SCAN+rVV10 was typically 35 to 45% narrower than by G₀W₀ in our tests."], "caution": "Some of these results are doubtful; see the notes after them.", "structure": {"cell": {"a": 8.06, "b": 10.839, "c": 11.255, "alpha": 114.53, "beta": 102.64, "gamma": 101.26}, "sites": [["Au", "2i", 0.2544, 0.4882, 0.0346], ["C", "2i", 0.1662, 0.1735, 0.6274], ["C", "2i", 0.1879, 0.4301, 0.7014], ["C", "2i", 0.1736, 0.0929, 0.6926], ["C", "2i", 0.1792, 0.8091, 0.1239], ["C", "2i", 0.2188, 0.3179, 0.8534], ["C", "2i", 0.2076, 0.7911, 0.9024], ["C", "2i", 0.2379, 0.1417, 0.9379], ["C", "2i", 0.2862, 0.6562, 0.2162], ["C", "2i", 0.2915, 0.8099, 0.0336], ["C", "2i", 0.2965, 0.8727, 0.3737], ["C", "2i", 0.312, 0.7982, 0.8212], ["C", "2i", 0.3562, 0.8049, 0.4437], ["C", "2i", 0.3922, 0.5633, 0.3772], ["C", "2i", 0.4353, 0.1644, -0.0032], ["C", "2i", 0.4944, 0.8199, 0.8712], ["N", "2i", 0.1942, 0.3106, 0.7279], ["N", "2i", 0.2034, 0.1825, 0.8299], ["N", "2i", 0.2539, 0.7799, 0.2351], ["N", "2i", 0.3484, 0.6726, 0.3454], ["N", "2i", 0.4665, 0.8326, 0.0837], ["H", "2i", 0.064, 0.4544, 0.7086], ["H", "2i", 0.0476, 0.728, 0.0587], ["H", "2i", 0.0642, 0.7722, 0.8641], ["H", "2i", 0.1462, 0.1489, 0.5209], ["H", "2i", 0.1594, 0.9137, 0.172], ["H", "2i", 0.1575, 0.9809, 0.6545], ["H", "2i", 0.1933, 0.4009, 0.5976], ["H", "2i", 0.1572, 0.0293, 0.8929], ["H", "2i", 0.1917, 0.2049, 0.0204], ["H", "2i", 0.3017, 0.5242, 0.7784], ["H", "2i", 0.2492, 0.7843, 0.7187], ["H", "2i", 0.2819, 0.9775, 0.4083], ["H", "2i", 0.2831, 0.5103, 0.3999], ["H", "2i", 0.409, 0.4828, 0.2867], ["H", "2i", 0.4089, 0.8399, 0.5531], ["H", "2i", 0.419, 0.1769, 0.1898], ["H", "2i", 0.484, 0.3865, 0.534], ["Br", "2i", 0.1777, 0.1888, 0.3168]], "relaxed_in": "r²SCAN+rVV10", "starting_structure": "a measured one from the Crystallography Open Database"}, "values": {"electron_mass_mₑ": 2.1, "electron_masses_by_direction_mₑ": {"along a": 0.79, "at 17° from [111]": 5.8, "at 2° from [01−1]": "over 50"}, "electron_density_of_states_mass_mₑ": 3.8, "effective_density_of_conduction_states_at_300_K_per_cm3": 1.9e+20, "conduction_bottom_at": "Γ", "distance_to_the_next_conduction_band_eV": 0.37, "hole_mass_mₑ": 3.4, "hole_masses_by_direction_mₑ": {"at 19° from [111]": 1.5, "at 8° from [01−1]": 6.8, "at 6° from a": 11}, "hole_density_of_states_mass_mₑ": 3.9, "effective_density_of_valence_states_at_300_K_per_cm3": 1.9e+20, "valence_top_at": "zone-boundary point k = (0, 0, 0.5)", "distance_to_the_next_valence_band_eV": 0.02}, "ground_state": {"method": "r²SCAN+rVV10", "program": "dft", "energy_above_hull_meV_per_atom": 218, "magnetic_order": "none"}, "notes_on_the_results": {"notes": ["Electrons, whose edge lies at Γ: 0.79 mₑ along a, 5.77 at 17° from [111] and 380 at 2° from [01−1], with a harmonic mean of 2.09. Their density-of-states mass, with all bands and valleys, is 3.79 mₑ. At the edge's own wavevector, the next band lies 0.54 eV higher. Among the states within 0.1 eV of the edge, that vertical distance falls to about 0.37 eV."], "on_the_method": {"known_error": "We have no test on crystals of molecules or on bands as narrow as its holes', whose masses depend strongly on the functional, and whose real carriers often hop as small polarons."}}, "run_times": {"this_property": ["r²SCAN+rVV10 single point with band energies, 5 runs (78 atoms, 12 k-points): from 14 s (bands at 42 k-points) to 2.1 min (bands at 320 k-points) on 16 vCPUs, summing to 6.4 min.", "BoltzTraP2, band interpolation and Boltzmann transport (78 atoms, 10 bands, 567 irreducible k-points): 6 s on 4 vCPUs (AMD EPYC).", "Together these used 1.7 vCPU-hours."]}}